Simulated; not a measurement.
{"formula": "(C8H14N2)Cl2", "space_group": "P-1", "property": "refractive index and optical absorption", "method": {"name": "r²SCAN+rVV10 by independent particles, moved to HSE06's gap, without excitons, local fields, phonons or spin–orbit coupling", "program": "dft", "known_error": "In our tests on three crystals of molecules or rare-gas atoms the refractive index was 6 to 9% too high, partly because their relaxed cells are denser than the measured ones."}, "notes": ["Local fields, which are strong in a molecule or a molecular ion, would lower the index most along its bonds, and can halve the birefringence.", "The onsets rest on HSE06's gap, which is too narrow in such crystals, and leave out excitons, which lower a real edge and so take back much of that error, or reverse it. In our two tests, that gap lay 0.3 and 0.4 eV above the measured edge of absorption.", "Coordinates of k are in the reciprocal axes of the conventional cell.", "The remaining notes are on the crystal's structure and ground state.", "In a crystal of molecules, the gap in r²SCAN+rVV10 was typically 35 to 45% narrower than by G₀W₀ in our tests."], "values": {"refractive_index_at_long_wavelengths": 1.74, "electronic_permittivity": 3.04, "refractive_index_at_589_nm": 1.78, "refractive_index_at_589_nm_by_polarisation": {"at 35° from a": 1.61, "at 21° from b": 1.83, "at 30° from c": 1.88}, "birefringence_at_long_wavelengths": 0.236, "birefringence_at_589_nm": 0.265, "abbe_number": 30, "onset_of_direct_absorption_at_1_per_μm_eV": 5.14, "onset_above_band_gap_eV": 0.19, "onset_of_direct_absorption_at_10_per_μm_eV": 5.33, "direct_absorption_at_589_nm_per_μm": 0, "efficiency_of_an_ideal_solar_cell_0.5_μm_thick_by_direct_absorption_percent": 0.0}, "structure": {"cell": {"a": 4.233, "b": 5.735, "c": 10.189, "alpha": 101.61, "beta": 99.43, "gamma": 95.65}, "sites": [["C", "2i", 0.0579, 0.2428, 0.0627], ["C", "2i", 0.1115, 0.9182, 0.8792], ["C", "2i", 0.1682, 0.1615, 0.9428], ["C", "2i", 0.237, 0.8329, 0.751], ["H", "2i", 0.0925, 0.7801, 0.5398], ["H", "2i", 0.1056, 0.4318, 0.113], ["H", "2i", 0.1222, 0.0332, 0.3727], ["H", "2i", 0.1878, 0.3336, 0.3847], ["H", "2i", 0.302, 0.2866, 0.898], ["H", "2i", 0.3132, 0.6555, 0.7454], ["H", "2i", 0.4378, 0.9612, 0.744], ["N", "2i", 0.0136, 0.1878, 0.3742], ["Cl", "2i", 0.3562, 0.7061, 0.3768]], "relaxed_in": "r²SCAN+rVV10", "starting_structure": "a measured one from the Crystallography Open Database"}, "ground_state": {"method": "r²SCAN+rVV10", "program": "dft", "energy_above_hull_meV_per_atom": 112, "magnetic_order": "none"}, "notes_on_the_results": {"notes": ["Every transition is moved up by 0.77 eV, which makes the least direct gap 5.14 eV, as in HSE06. The band gap in HSE06 is 4.95 eV, and without phonons nothing is absorbed between the two.", "The transition across r²SCAN+rVV10's least direct gap, at the zone-boundary point k = (0, 0.5, 0), is allowed: its Kane energy 2|p|²/m is 1.54 eV, as a mean over polarisations.", "Some polarisation reaches 1 per μm at 5.14 eV, and at 5.33 eV all of them do, a spread of 0.19 eV. The first polarisation lies at 46° from a and the last at 48° from a, 87° apart.", "Up to 12 eV, the mean ε₂, smoothed by 0.1 eV, has peaks of 4.7 at 5.9 eV and 2.8 at 9.8 eV."]}, "run_times": {"this_property": ["HSE06 single point with band energies (26 atoms, 30 k-points, bands at 7 k-points): 17 s on 16 vCPUs (AMD EPYC).", "r²SCAN+rVV10 single point with independent-particle optics (26 atoms, 84 k-points, 96 bands, k·p interpolation between the k-points): 18 s on 16 vCPUs (AMD EPYC).", "r²SCAN+rVV10 single point with independent-particle optics (26 atoms, 84 k-points, 1 k-point for the optics, 39 empty bands): 13 s on 16 vCPUs (AMD EPYC).", "Together these used 13 vCPU-minutes."]}}